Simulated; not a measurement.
{"material": "amorphous SiO₂/largely crystalline HfO₂ with an oxide layer of Bi", "family": "dipole layers between amorphous silica and largely crystalline hafnia", "design": {"dopant": "Bi", "codopant": null, "share": 50}, "added_cations_1e14_per_cm2": {"Bi": 7.26}, "method": "Learned potentials made this structure. NEP89 quenched the two films, and PET-MAD relaxed them, and then, with every mass set to 25 u, melted the middle of the stack at 5000 K, held it at 3200 K for 4.5 ps, cooled it to 1400 K in 9 ps and then to 100 K, and relaxed it. r²SCAN at 500 eV (PAW, Γ point, dipole correction) then relaxed it for up to 12 steps, towards 0.12 eV/Å. Atoms tagged 0 stayed where the potentials put them, and those tagged 2 moved as one body. The undoped stacks' and crystalline oxides' values were calculated beforehand in the DFT code, with the same PAW files. A threshold shift is the vacuum step of a blank, which is the same stack with a layer of HfO₂, less this stack's.", "check_against_measurements": "This method missed its check: for six elements, differences between mean shifts were 0.32 V off, where 0.25 was allowed and predicting no change gives 0.44. That supports a large change's direction, and not its size. The other quantities are unchecked. No measured shift was compared for Bi.", "limits": "There is no silicon channel, gate metal or fixed charge, and the layer was put at the interface by hand. The potentials have no explicit long-range electrostatics. PET-MAD's energies favour large dipoles more than r²SCAN's do, so it probably exaggerates differences between layers. The slab's free faces can set its gap. The melt's height is fixed by an assumed volume for each oxide, which the added thickness mostly repeats.", "note": "This is one small glass. Its step scatters from glass to glass by 0.6 to 1.2 V, depending on the layer, so only the mean of many is a prediction. A state's shares are as the DFT code divides it among the atoms, and another division would give other shares.", "zero_of_the_shifts": "The blank only adds HfO₂ to HfO₂, which should shift nothing, yet its vacuum step lies 0.26 ± 0.05 V from that of the stack with no layer, for an unknown cause. So the zero of these shifts is unsure by about that much, and those from the blank were mostly more negative than the measured ones.", "threshold_shift_of_all_cells_V": {"mean": -0.673, "standard_error": 0.064, "cells": 128, "mean_from_the_stack_with_no_layer": -0.408}, "r2SCAN": {"vacuum_step_hafnia_less_silica_eV": -1.891, "slab_gap_eV": 3.481, "highest_filled_state_shares": {"O": 0.81, "Si": 0.02, "Hf": 0.01, "Bi": 0.17}, "lowest_empty_state_shares": {"O": 0.43, "Si": 0.0, "Hf": 0.08, "Bi": 0.49}, "threshold_shift_V": 0.298, "largest_force_left_eV_per_angstrom": 0.117, "dopants": {"Bi": {"effective_coordination_number": 3.91, "oxygen_bond_angstrom": 2.213, "share_of_its_oxygens_on_Si": 0.36, "share_of_its_oxygens_on_Hf": 0.55}}, "Si_O_Si_bridges": 43, "oxygens_on_one_Si": 10, "O_O_bonds": 0}, "structure_from_the_learned_potentials": {"cell_angstrom": [10.5, 10.5, 30.0], "elements": "O O O Si O O Si O O Si Si Si O O Si Si O Si O Si O Si Si Si O O Si O Si O O O Si Si O O Si O O Si O O Si O O O O O O O O O O Si O Si Si O O Si O O O O O O O O Si O O O O O O O Hf Hf Hf Hf Hf Hf O Hf O Hf O O O O Hf O Hf O O O Hf O O Hf O O O O O O Hf Hf O O O O Hf Hf O O O O O O O O O O Hf O O O O O Hf Hf Hf Hf O Hf O Hf O O O O O Hf O O O Bi O O Bi O Bi O Bi O O O Bi Bi Bi O Bi O", "tags": "10010000100000111011110111110010001010000100001011110011000110000111010121122221211111121222112222112211111121212121211121222121221122221212122111111111111111111111", "positions_angstrom": [[0.86, 0.025, 13.035], [1.394, 6.51, 7.592], [8.62, 4.161, 5.334], [0.571, 6.692, 11.108], [8.257, 10.079, 8.874], [5.277, 7.773, 5.806], [3.845, 8.242, 6.374], [9.301, 0.424, 6.773], [4.893, 8.392, 10.263], [4.896, 7.31, 9.085], [1.675, 0.043, 8.96], [8.517, 4.153, 8.462], [9.757, 8.275, 7.506], [2.667, 0.768, 7.923], [8.364, 10.135, 10.486], [7.046, 2.457, 11.207], [5.702, 2.397, 12.129], [6.628, 7.547, 6.66], [4.384, 5.936, 9.792], [2.884, 7.088, 16.338], [4.138, 1.895, 10.096], [6.861, 6.667, 13.666], [4.367, 3.67, 6.377], [4.145, 5.822, 14.0], [9.893, 10.006, 10.928], [2.661, 0.939, 17.163], [8.49, 5.1, 11.423], [0.903, 8.095, 11.902], [2.022, 5.938, 6.209], [6.277, 7.185, 8.227], [7.506, 8.98, 11.18], [3.202, 4.806, 6.243], [3.911, 0.792, 6.912], [8.727, 9.536, 7.424], [6.516, 2.763, 9.688], [3.847, 7.892, 7.978], [0.811, 9.72, 11.633], [3.892, 2.138, 5.954], [4.679, 3.568, 7.966], [0.535, 7.675, 8.312], [0.061, 2.708, 6.503], [8.117, 3.536, 11.815], [7.195, 4.681, 6.005], [7.486, 8.92, 6.592], [1.434, 8.998, 8.556], [0.747, 5.16, 5.492], [7.9, 6.948, 14.875], [3.81, 9.864, 6.131], [10.437, 7.117, 9.693], [7.777, 1.019, 11.148], [3.7, 7.083, 14.952], [3.133, 1.731, 12.616], [7.202, 4.192, 7.543], [10.064, 4.243, 6.154], [7.527, 6.047, 12.296], [3.499, 5.577, 11.11], [5.148, 2.332, 8.895], [7.341, 6.294, 5.943], [0.371, 0.977, 8.759], [4.116, 2.486, 11.632], [1.913, 10.379, 10.583], [2.702, 7.331, 5.62], [9.688, 4.899, 7.605], [8.979, 2.593, 8.579], [5.714, 4.137, 5.527], [1.939, 5.894, 10.843], [3.665, 4.018, 11.408], [8.313, 5.026, 9.811], [9.943, 1.676, 7.627], [5.747, 5.565, 14.164], [5.21, 1.019, 7.908], [3.264, 4.54, 14.383], [10.017, 0.762, 24.666], [10.006, 5.632, 11.761], [10.053, 4.054, 20.769], [1.268, 3.155, 22.65], [3.02, 4.572, 23.131], [1.268, 1.91, 24.238], [8.274, 7.154, 24.241], [9.987, 5.208, 18.734], [6.52, 4.573, 23.13], [8.109, 2.807, 20.502], [4.907, 4.307, 19.015], [8.25, 8.633, 20.171], [2.925, 9.733, 20.988], [4.739, 8.605, 20.449], [6.541, 9.392, 21.043], [8.279, 8.404, 22.658], [5.251, 6.746, 19.955], [1.27, 5.683, 22.85], [10.021, 9.818, 23.144], [1.271, 8.404, 22.657], [1.453, 3.201, 20.511], [3.63, 6.312, 17.528], [10.024, 8.45, 24.62], [3.019, 8.452, 24.614], [8.269, 1.907, 24.236], [3.018, 3.205, 24.606], [9.237, 9.064, 18.15], [3.382, 5.682, 19.37], [10.018, 3.203, 24.611], [4.769, 0.434, 22.847], [1.27, 9.489, 18.831], [2.478, 8.592, 16.775], [9.986, 9.342, 20.995], [2.948, 7.276, 20.48], [2.736, 0.414, 19.035], [6.667, 5.534, 19.22], [4.771, 5.687, 22.843], [8.592, 1.114, 19.522], [6.517, 3.204, 24.602], [3.12, 4.404, 21.063], [3.017, 9.82, 23.14], [7.718, 7.591, 16.812], [3.024, 6.01, 24.659], [6.36, 1.827, 20.393], [8.271, 0.43, 22.851], [6.631, 6.111, 17.359], [6.834, 8.663, 18.613], [0.551, 7.026, 19.231], [3.019, 0.764, 24.662], [6.964, 9.374, 16.079], [1.267, 0.432, 22.853], [4.767, 3.16, 22.647], [6.519, 9.821, 23.139], [3.294, 2.03, 20.099], [6.521, 6.01, 24.658], [3.916, 6.353, 12.463], [8.275, 3.155, 22.649], [8.272, 5.683, 22.847], [0.46, 8.09, 17.404], [4.901, 3.062, 20.594], [4.768, 1.91, 24.232], [4.772, 7.156, 24.237], [10.02, 6.008, 24.663], [10.021, 4.57, 23.135], [10.206, 3.78, 17.241], [1.271, 7.155, 24.242], [4.458, 9.864, 18.895], [6.522, 8.452, 24.611], [0.927, 1.529, 19.686], [4.77, 8.409, 22.655], [6.517, 0.764, 24.66], [1.273, 8.419, 20.547], [8.31, 6.67, 19.84], [6.058, 8.021, 13.339], [8.176, 4.095, 18.94], [8.855, 10.469, 14.855], [9.464, 6.587, 17.252], [8.318, 1.147, 16.55], [5.605, 9.384, 11.893], [1.379, 6.445, 16.3], [1.899, 3.981, 15.972], [1.625, 1.968, 14.968], [10.02, 0.813, 18.043], [9.449, 1.923, 14.24], [6.606, 4.344, 21.044], [1.545, 4.593, 19.021], [0.967, 2.273, 13.014], [2.286, 10.441, 15.331], [6.465, 0.07, 17.767], [0.348, 4.236, 14.543], [9.03, 3.701, 15.433], [0.209, 9.717, 15.914]]}, "structure_after_r2SCAN": {"cell_angstrom": [10.5, 10.5, 30.0], "elements": "O O O Si O O Si O O Si Si Si O O Si Si O Si O Si O Si Si Si O O Si O Si O O O Si Si O O Si O O Si O O Si O O O O O O O O O O Si O Si Si O O Si O O O O O O O O Si O O O O O O O Hf Hf Hf Hf Hf Hf O Hf O Hf O O O O Hf O Hf O O O Hf O O Hf O O O O O O Hf Hf O O O O Hf Hf O O O O O O O O O O Hf O O O O O Hf Hf Hf Hf O Hf O Hf O O O O O Hf O O O Bi O O Bi O Bi O Bi O O O Bi Bi Bi O Bi O", "tags": "10010000100000111011110111110010001010000100001011110011000110000111010121122221211111121222112222112211111121212121211121222121221122221212122111111111111111111111", "positions_angstrom": [[0.915, -0.133, 13.022], [1.394, 6.51, 7.592], [8.62, 4.161, 5.334], [0.666, 6.582, 11.078], [8.257, 10.079, 8.874], [5.277, 7.773, 5.806], [3.845, 8.242, 6.374], [9.301, 0.424, 6.773], [4.901, 8.377, 10.271], [4.896, 7.31, 9.085], [1.675, 0.043, 8.96], [8.517, 4.153, 8.462], [9.757, 8.275, 7.506], [2.667, 0.768, 7.923], [8.41, 10.135, 10.482], [7.135, 2.432, 11.178], [5.818, 2.204, 12.12], [6.628, 7.547, 6.66], [4.405, 5.91, 9.743], [3.206, 6.898, 16.287], [4.161, 1.859, 10.102], [6.978, 6.643, 13.593], [4.367, 3.67, 6.377], [4.304, 5.73, 13.887], [9.923, 9.797, 10.906], [3.01, 0.708, 17.052], [8.544, 5.106, 11.393], [1.061, 7.983, 11.848], [2.022, 5.938, 6.209], [6.277, 7.185, 8.227], [7.456, 9.095, 11.226], [3.202, 4.806, 6.243], [3.911, 0.792, 6.912], [8.727, 9.536, 7.424], [6.525, 2.749, 9.688], [3.847, 7.892, 7.978], [0.864, 9.6, 11.596], [3.892, 2.138, 5.954], [4.679, 3.568, 7.966], [0.535, 7.675, 8.312], [0.061, 2.708, 6.503], [8.101, 3.584, 11.82], [7.195, 4.681, 6.005], [7.486, 8.92, 6.592], [1.434, 8.998, 8.556], [0.747, 5.16, 5.492], [8.066, 6.847, 14.776], [3.81, 9.864, 6.131], [10.501, 7.053, 9.69], [8.033, 1.103, 11.074], [3.944, 6.986, 14.873], [3.27, 1.657, 12.664], [7.202, 4.192, 7.543], [10.064, 4.243, 6.154], [7.618, 6.156, 12.17], [3.582, 5.497, 11.076], [5.148, 2.332, 8.895], [7.341, 6.294, 5.943], [0.371, 0.977, 8.759], [4.232, 2.405, 11.655], [1.923, 10.37, 10.579], [2.702, 7.331, 5.62], [9.688, 4.899, 7.605], [8.979, 2.593, 8.579], [5.714, 4.137, 5.527], [1.998, 5.714, 10.832], [3.888, 3.97, 11.44], [8.337, 5.035, 9.793], [9.943, 1.676, 7.627], [5.908, 5.467, 14.006], [5.21, 1.019, 7.908], [3.417, 4.461, 14.28], [10.451, 0.441, 24.558], [10.079, 5.556, 11.744], [10.455, 3.783, 20.681], [1.702, 2.834, 22.542], [3.454, 4.251, 23.024], [1.702, 1.589, 24.13], [8.707, 6.833, 24.133], [10.363, 4.993, 18.644], [6.954, 4.252, 23.023], [8.524, 2.557, 20.388], [5.317, 4.039, 18.898], [8.686, 8.328, 20.092], [3.37, 9.458, 20.87], [5.179, 8.331, 20.321], [6.973, 9.117, 20.945], [8.713, 8.083, 22.551], [5.663, 6.455, 19.885], [1.703, 5.362, 22.743], [10.454, 9.498, 23.036], [1.705, 8.083, 22.55], [1.863, 2.956, 20.393], [4.02, 6.107, 17.422], [10.457, 8.13, 24.513], [3.453, 8.132, 24.506], [8.703, 1.586, 24.128], [3.451, 2.884, 24.499], [9.601, 8.874, 18.132], [3.794, 5.416, 19.241], [10.452, 2.882, 24.504], [5.202, 0.113, 22.74], [1.647, 9.273, 18.767], [2.79, 8.391, 16.737], [10.404, 9.059, 20.922], [3.371, 7.03, 20.311], [3.142, 0.158, 18.91], [7.059, 5.256, 19.103], [5.205, 5.366, 22.735], [9.004, 0.881, 19.382], [6.95, 2.883, 24.494], [3.546, 4.136, 20.951], [3.451, 9.5, 23.032], [8.056, 7.372, 16.713], [3.458, 5.689, 24.552], [6.765, 1.566, 20.212], [8.705, 0.11, 22.744], [6.989, 5.877, 17.268], [7.186, 8.363, 18.574], [0.906, 6.806, 19.156], [3.452, 0.443, 24.555], [7.48, 9.294, 16.105], [1.701, 0.111, 22.745], [5.2, 2.839, 22.54], [6.952, 9.5, 23.032], [3.695, 1.761, 19.994], [6.954, 5.689, 24.551], [4.005, 6.337, 12.391], [8.709, 2.834, 22.542], [8.705, 5.362, 22.74], [0.797, 7.894, 17.324], [5.306, 2.788, 20.477], [5.201, 1.589, 24.124], [5.206, 6.836, 24.13], [10.454, 5.688, 24.556], [10.454, 4.249, 23.028], [10.558, 3.583, 17.178], [1.705, 6.834, 24.134], [4.916, 9.67, 18.779], [6.956, 8.131, 24.504], [1.329, 1.305, 19.545], [5.204, 8.088, 22.548], [6.95, 0.443, 24.552], [1.697, 8.165, 20.439], [8.718, 6.373, 19.755], [6.165, 8.02, 13.395], [8.565, 3.833, 18.833], [9.172, 10.296, 14.697], [9.792, 6.4, 17.163], [8.834, 1.172, 16.351], [5.55, 9.339, 11.945], [1.716, 6.212, 16.276], [2.102, 3.796, 15.886], [1.646, 1.699, 14.954], [10.452, 0.615, 17.91], [9.504, 1.778, 13.918], [7.018, 4.048, 20.94], [1.942, 4.372, 18.933], [1.051, 2.169, 12.97], [2.528, 10.272, 15.2], [6.936, -0.133, 17.875], [0.515, 3.962, 14.496], [9.185, 3.316, 15.435], [0.514, 9.467, 15.835]]}, "run_times": ["melt and quench of 2 cells with the learned potential PET-MAD, 64 runs (164 atoms): 2,056 to 6,137 s each on 4 vCPUs (AMD EPYC, Intel Xeon).", "r²SCAN relaxation, 128 runs (164 atoms): 102 to 1,683 s each on 16 vCPUs (AMD EPYC, Intel Xeon).", "HSE06 single point, 4 runs (164 atoms): 392 to 1,036 s each on 16 vCPUs (AMD EPYC, Intel Xeon)."]}